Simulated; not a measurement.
{"formula": "RbCrCl3", "space_group": "C2/c", "property": "electric field gradients and quadrupole couplings", "method": {"name": "r²SCAN+U+rVV10 (U = 1 eV on Cr)", "program": "dft", "known_error": "In our tests on 74 crystals, none a known magnet or with a U, 83 quadrupole couplings lay typically 10% from the measured ones, but small ones can be far off, and in four salts with nearly degenerate d orbitals Fe's Mössbauer splittings were mostly 1.6 to 3 times too large."}, "notes": ["The gradients are for atoms at rest. Vzz is the tensor's principal value of largest size. A coupling is the size of eQVzz/h, for the isotope's tabulated quadrupole moment Q (Stone, IAEA, INDC(NDS)-0833, 2021). A site's number counts its element's sites in the structure's order.", "The gradients are those of the magnetic state, whose order, uneven filling of the orbitals or slight distortion can give a site a gradient or an asymmetry that the structure's symmetry forbids. Where it makes a site's atoms differ, the largest is given. An NQR line leaves out the hyperfine field of that order, which would split it.", "The remaining notes are on the crystal's structure and ground state.", "In our tests on five chlorides and bromides, the gap in r²SCAN with a U was up to 1.5 eV too narrow.", "r²SCAN+U+rVV10 can choose the wrong magnetic order, or give one to a crystal that really has none."], "caution": "The crystal's structure or ground state is in some doubt; see the notes after the results.", "structure": {"cell": {"a": 12.09, "b": 6.942, "c": 12.392, "beta": 93.18}, "sites": [["Rb", "8f", 0.166, 0.4816, 0.3712], ["Cr", "4a", 0, 0, 0], ["Cr", "4e", 0, 0.9653, 0.25], ["Cl", "8f", 0.0789, 0.2136, 0.1399], ["Cl", "8f", 0.0841, 0.2738, 0.6427], ["Cl", "8f", 0.1674, 0.0144, 0.9073]], "relaxed_in": "r²SCAN+U+rVV10 (U = 1 eV on Cr)", "starting_structure": "a calculated one from the Materials Project"}, "values": {"sites": {"Rb": {"Vzz_1e21_V_per_m2": 2.37, "asymmetry": 0.7, "isotope": "87Rb", "quadrupole_coupling_size_MHz": 7.66, "highest_NQR_line_MHz": 4.13}, "Cr1": {"Vzz_1e21_V_per_m2": -6.25, "asymmetry": 0.39, "isotope": "53Cr", "quadrupole_coupling_size_MHz": 22.7, "highest_NQR_line_MHz": 11.6}, "Cr2": {"Vzz_1e21_V_per_m2": -6.72, "asymmetry": 0.03, "isotope": "53Cr", "quadrupole_coupling_size_MHz": 24.4, "highest_NQR_line_MHz": 12.2}, "Cl1": {"Vzz_1e21_V_per_m2": -7.4, "asymmetry": 0.19, "Vzz_axis": "at 86° to its shortest bond (to Cr)", "isotope": "35Cl", "quadrupole_coupling_size_MHz": 14.6, "highest_NQR_line_MHz": 7.36}, "Cl2": {"Vzz_1e21_V_per_m2": 6.22, "asymmetry": 0.75, "Vzz_axis": "towards a neighbouring Cr", "isotope": "35Cl", "quadrupole_coupling_size_MHz": 12.3, "highest_NQR_line_MHz": 6.7}, "Cl3": {"Vzz_1e21_V_per_m2": 6.34, "asymmetry": 0.63, "Vzz_axis": "towards a neighbouring Cr", "isotope": "35Cl", "quadrupole_coupling_size_MHz": 12.5, "highest_NQR_line_MHz": 6.67}}}, "ground_state": {"method": "r²SCAN+U+rVV10", "program": "dft", "energy_above_hull_meV_per_atom": 0, "magnetic_order": "ferrimagnetic"}, "notes_on_the_results": {"notes": ["By Löwdin's projections, Cl1's p orbital along the axis of Vzz holds 1.94 electrons, and the two across it 1.82 each on average; Cl2's p orbital along the axis of Vzz holds 1.79 electrons, and the two across it 1.92 each on average; Cl3's p orbital along the axis of Vzz holds 1.79 electrons, and the two across it 1.92 each on average. These counts move charge from anions to cations, so they compare only between sites with like neighbours, and to about 0.03 electron. In our tests an imbalance of under 0.2 electron followed the gradient poorly.", "The remaining notes are on the crystal's structure and ground state.", "The crystal's relaxation began in space group C2 with 20 atoms in the primitive cell, and ended within 0.03 Å of the higher symmetry of space group C2/c.", "Its opposed Cr moments are equal, as in an antiferromagnet, and it counts as ferrimagnetic only because no symmetry relates their sites.", "The electrons with a U may settle in several states, and this is the lowest that a search found in this cell."]}, "run_times": {"this_property": ["r²SCAN+U+rVV10 single point with electric field gradients (20 atoms, 80 k-points, spin-polarised): 86 s on 16 vCPUs (Intel Xeon).", "r²SCAN+U+rVV10 single point (20 atoms, 80 k-points, spin-polarised): 2.7 min on 16 vCPUs (Intel Xeon).", "Together these used 66 vCPU-minutes."]}}